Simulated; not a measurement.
{"formula": "VPd3Pt4", "space_group": "I4/mmm", "property": "magnetocrystalline anisotropy and orbital moments", "method": {"name": "r²SCAN with spin–orbit coupling, in the projected form, by second variation, summed by tetrahedra", "program": "dft", "known_error": "On 20 ferromagnetic metals in our tests, given their measured structures and orders, it had the measured easy direction for 16 and the anisotropy constant within a factor of two for 10, but another order can reverse its sign. r²SCAN has no unique form for spins that can tilt. On 60 random magnets with small cells, in the DFT code but with smearing, older PAW data and coarser k-meshes, the spin–orbit part in its multicollinear form, which we trust less, differed from the projected form's by a median of 21%, and had the other sign for 6. In the projected form, second variation came within 10% of self-consistent runs for 56 of the 58 of those that had both."}, "notes": ["In the calculated order, spins are opposed in all of the V–V pairs at 3.90 Å and in none at 5.51 Å. The real crystal's pattern can be another.", "With so heavy an element, second variation can be a third off a self-consistent result.", "The anisotropy is for 0 K, and includes the dipolar energy. We haven't tested the orbital moments against measurements.", "An element's sites are numbered as they come in the structure.", "The remaining notes are on the crystal's structure and ground state.", "r²SCAN can give a metal moments that are too large, or that the real one lacks, and can choose the wrong order."], "caution": "The crystal's structure or ground state is in some doubt; see the notes after the results.", "values": {"anisotropy_constant_MJ_per_m3": 1.19, "anisotropy_energy_meV_per_magnetic_atom": 0.89, "easy_axis": "[110]", "hard_axis": "c", "direction_is_clear_of_the_k_point_error": true, "orbital_moments_μB": {"spins along [110]": {"V": 0.069, "Pd2": 0.009}, "spins along [1 −1 0]": {"V": 0.073, "Pd2": -0.005}}}, "structure": {"cell": {"a": 3.896, "c": 15.641}, "sites": [["V", "2a", 0, 0, 0], ["Pd", "2b", 0, 0, 0.5], ["Pd", "4e", 0, 0, 0.2517], ["Pt", "8g", 0, 0.5, 0.1196]], "relaxed_in": "r²SCAN", "starting_structure": "a calculated one from the Alexandria database"}, "ground_state": {"method": "r²SCAN", "program": "dft", "energy_above_hull_meV_per_atom": 9, "magnetic_order": "antiferromagnetic"}, "notes_on_the_results": {"notes": ["Spin–orbit coupling is added to the collinear state by second variation. In r²SCAN the spin moments within atomic spheres are V ±1.08, Pd2 ±0.05 μB.", "The easiest direction is [110]. Spins along [1 −1 0] cost 0.89 meV per magnetic atom more, and along c, the hardest, 1.05. The barrier between the first two is K = 1.19 MJ/m³, to within about 0.14 from the k-points and how they are summed. The order has less symmetry than the crystal, and this is for the domain whose spins are reversed by the shortest step along [1 −1 1] and kept by that along [111].", "In meV per magnetic atom, the energy along [1 −1 0] less that along [110] is made of +0.68 from spin–orbit coupling in second variation with smearing, +0.21 from removing the smearing and +0.00 from the dipolar fields between the atoms (without a sample's shape). Half the change in each element's spin–orbit energy is V −0.01, Pd −0.27, Pt +0.94. That splits what two elements cause together equally between them, and would add up to the first part if second order were exact.", "Orbital moments are means over a site's atoms, projected on orthogonalised (Löwdin) atomic orbitals, in second variation, and positive where parallel to the atom's spin.", "The dipolar part is summed over the spin density of the run without spin–orbit coupling. It leaves out each atom's field on itself, taking an atom to be all the points that lie nearest to it.", "In its projected form, r²SCAN sees the spin density only along the direction that is being tested, so a tilt of the spins away from that direction has no exchange field.", "The finest k-mesh has 5,184 points. The directions' energies are summed on it by tetrahedra, which have no smearing but converge more slowly with the k-mesh. The density, the spin and orbital moments and the elements' shares have a Gaussian smearing of 0.1 eV. The PAW data and the cutoff, of 627 eV, are the defaults of the DFT code.", "The remaining notes are on the crystal's structure and ground state.", "Another structure of this formula, one built by analogy with a form of Pd₃Pt₄Cu, in space group C2/m, lies 8 meV per atom below the crystal."]}, "run_times": {"this_property": ["r²SCAN single point (16 atoms, 192 k-points, spin-polarised): 2.3 min on 8 vCPUs (Intel Xeon).", "NumPy and SciPy, dipolar sum over the spin density: 16 s on 8 vCPUs (Intel Xeon).", "r²SCAN single point with force-theorem magnetic anisotropy, continued from the converged state, 2 runs (16 atoms, 192 k-points, spin-polarised): 15 min (1,536-point k-mesh for the non-self-consistent bands) and 30 min (5,184-point k-mesh for the non-self-consistent bands) on 8 vCPUs (Intel Xeon).", "Together these used 6.4 vCPU-hours."]}}